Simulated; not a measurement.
{"material": "amorphous ZrO₂", "defect": "Os in place of Zr", "method": "These results are calculated by density functional theory, in the hybrid HSE06 unless a key names another functional. The film is modelled by 6 periodic cells, with no surface, which were chosen from 12 for a low energy and a wide gap. First the learned potential PET-MAD-S 1.6 quenched them from the melt at about 70 K/ps, with springs to keep hot anions from pairing. r²SCAN then aged each by keeping whichever of over 100 local disturbances lowered it, and r²SCAN+rVV10 relaxed it to zero stress. Plain r²SCAN then relaxed its atoms once more. Each site is a random Zr atom of a cell. The film only relaxes about the defect, and isn't melted or annealed with it, so an impurity that was there during growth may be bonded otherwise. Our plane-wave PAW DFT code relaxed each charge at fixed volume and spin, first in r²SCAN (500 eV) from distorted starts and from the neighbouring charges' structures, and then in HSE06 (450 eV) from the best of those, at Γ. Spin–orbit coupling and zero-point motion are left out. Charged cells have Kumagai and Oba's correction, and vertical levels that of Gake et al., both in our own code, with the film's dielectric constants from perturbation theory in r²SCAN, at Γ in one to three of its cells. A carrier that is trapped away from the defect gets a point charge of its own, even in a neutral cell. With a distant carrier the correction is rough, and can be off by more than the error stated below.", "known_error": "In our tests, mostly on vacancies, H and main-group guests in oxides and nitrides, a site's thermodynamic level in HSE06 moved by 0.05 eV in VASP at the same structures (root mean square), by 0.2 in a cell four times as large, and by 0.2 with 60% more starts, which moved a mean of six sites by 0.1. Most hardly moved, and a few by 1 eV or more. Those starts moved HSE06's vertical levels by 0.4 eV, and formation energies in both HSE06 and r²SCAN by 0.2, apart from two sites in Si₃N₄. Where we compared them, HSE06's gaps of such cells lay from about 1.5 eV under measured ones (SiO₂ and AlN) to about 1 over (Nb₂O₅), so whether a level near an edge is in a real film's gap isn't settled.", "check_against_measurements": "In HSE06, eleven vertical levels in amorphous oxides were 0.9 eV from measured absorption, photoemission and detrapping energies (root mean square), which misses our bar of 0.6, though an absorption also has the attraction that these leave out. The error in a change was 1.2 eV, against 2.1 for predicting none. HSE06's thermodynamic levels in two silicate glasses failed against redox potentials in melts: under 80% of pairs were in order, and changes were worse than predicting none. A melt compensates each charge and these cells don't, and the errors follow the defect's charge, by about 1 eV for each unit.", "definitions": "A level is the Fermi level at which two relaxed charges are equal in energy, whatever barrier lies between them. A vertical level keeps the atoms of its first charge, and has no attraction between electron and hole. Each method's edges are its own highest filled and lowest empty levels of the same cell with nothing added. They can be tail states, and they and the film's own traps can lie on the miscoordinated atoms that a fast quench leaves. U is the level at which a charge gains an electron less that at which it loses one. It is given only at sites where every carrier is on or beside the defect, and the spin on the Os changes in both steps with no bond between anions made or broken, so its mean needn't be the difference of the mean levels. A carrier counts as spread if under about half of it lies in a sphere of 15 atoms' volume. So small a cell can't hold a shallow, hydrogen-like state. A state with no unpaired electron is spin-restricted. Each method has its own state of each charge, which is the lowest that it found, except that one with a spread carrier has to be 0.7 eV lower to count, and one with a carrier trapped elsewhere 0.5 eV. Charges that weren't tried can be lower, as the film itself can trap further carriers. A bond is any contact within 0.45 Å of the covalent radii's sum that no third atom bridges at over 80°. But two cations, or two anions, that have two N or O neighbours in common count as bonded only if they share a filled orbital near the gap. Formation energies have the Fermi level at the method's own valence edge, and exchange atoms with hcp Os and ω-Zr. They leave out what the glass itself gained, where undoing the defect shows a gain. If the Os held all the change, its formal valence would be the charge plus 4.", "charges_tried": ["+2", "+1", "0", "−1", "−2"], "sites": 6, "levels": [{"charges": "+2/+1", "above_valence_edge_in_hse06_ev": {"mean": 1.55, "standard_deviation": 0.26, "sites": 6}, "below_conduction_edge_in_hse06_ev": {"mean": 3.66, "standard_deviation": 0.23, "sites": 6}, "above_valence_edge_by_site_in_hse06_ev": [1.47, 1.43, 1.4, 1.28, 1.72, 1.98], "above_valence_edge_in_r2scan_ev": {"mean": 1.0, "standard_deviation": 0.24, "sites": 6}}, {"charges": "+1/0", "above_valence_edge_in_hse06_ev": {"mean": 2.58, "standard_deviation": 0.37, "sites": 6}, "below_conduction_edge_in_hse06_ev": {"mean": 2.63, "standard_deviation": 0.29, "sites": 6}, "above_valence_edge_by_site_in_hse06_ev": [2.79, 2.62, 2.12, 2.17, 3.06, 2.71], "above_valence_edge_in_r2scan_ev": {"mean": 1.96, "standard_deviation": 0.36, "sites": 6}}, {"charges": "0/−1", "above_valence_edge_in_hse06_ev": {"mean": 3.25, "standard_deviation": 0.29, "sites": 6}, "below_conduction_edge_in_hse06_ev": {"mean": 1.96, "standard_deviation": 0.28, "sites": 6}, "above_valence_edge_by_site_in_hse06_ev": [3.25, 3.03, 2.97, 3.09, 3.73, 3.41], "above_valence_edge_in_r2scan_ev": {"mean": 2.54, "standard_deviation": 0.28, "sites": 6}}, {"charges": "−1/−2", "above_valence_edge_in_hse06_ev": {"mean": 3.79, "standard_deviation": 0.25, "sites": 6}, "below_conduction_edge_in_hse06_ev": {"mean": 1.41, "standard_deviation": 0.25, "sites": 6}, "above_valence_edge_by_site_in_hse06_ev": [3.65, 3.74, 3.78, 3.66, 4.29, 3.65], "above_valence_edge_in_r2scan_ev": {"mean": 2.99, "standard_deviation": 0.28, "sites": 6}}], "vertical_levels": [{"from_charge": "+2", "to_charge": "+1", "above_valence_edge_in_hse06_ev": {"mean": 2.81, "standard_deviation": 0.43, "sites": 6}, "below_conduction_edge_in_hse06_ev": {"mean": 2.4, "standard_deviation": 0.42, "sites": 6}, "above_valence_edge_by_site_in_hse06_ev": [2.65, 2.61, 2.5, 2.57, 2.87, 3.64]}, {"from_charge": "+1", "to_charge": "+2", "above_valence_edge_in_hse06_ev": {"mean": 0.37, "standard_deviation": 0.37, "sites": 6}, "below_conduction_edge_in_hse06_ev": {"mean": 4.84, "standard_deviation": 0.32, "sites": 6}, "above_valence_edge_by_site_in_hse06_ev": [0.53, 0.19, 0.04, -0.07, 0.69, 0.85], "notes_on_hse06": ["At 1 of the 6 sites it lies within the valence band."]}, {"from_charge": "+1", "to_charge": "0", "above_valence_edge_in_hse06_ev": {"mean": 3.5, "standard_deviation": 0.37, "sites": 6}, "below_conduction_edge_in_hse06_ev": {"mean": 1.71, "standard_deviation": 0.27, "sites": 6}, "above_valence_edge_by_site_in_hse06_ev": [3.84, 3.61, 3.06, 3.06, 3.89, 3.55]}, {"from_charge": "0", "to_charge": "+1", "above_valence_edge_in_hse06_ev": {"mean": 1.65, "standard_deviation": 0.36, "sites": 6}, "below_conduction_edge_in_hse06_ev": {"mean": 3.55, "standard_deviation": 0.3, "sites": 6}, "above_valence_edge_by_site_in_hse06_ev": [1.71, 1.64, 1.21, 1.31, 2.18, 1.87]}, {"from_charge": "0", "to_charge": "−1", "above_valence_edge_in_hse06_ev": {"mean": 4.26, "standard_deviation": 0.28, "sites": 6}, "below_conduction_edge_in_hse06_ev": {"mean": 0.94, "standard_deviation": 0.23, "sites": 6}, "above_valence_edge_by_site_in_hse06_ev": [4.33, 4.2, 3.91, 4.01, 4.58, 4.56]}, {"from_charge": "−1", "to_charge": "0", "above_valence_edge_in_hse06_ev": {"mean": 2.24, "standard_deviation": 0.34, "sites": 6}, "below_conduction_edge_in_hse06_ev": {"mean": 2.97, "standard_deviation": 0.36, "sites": 6}, "above_valence_edge_by_site_in_hse06_ev": [2.06, 1.99, 2.04, 2.21, 2.9, 2.22]}, {"from_charge": "−1", "to_charge": "−2", "above_valence_edge_in_hse06_ev": {"mean": 4.73, "standard_deviation": 0.28, "sites": 6}, "below_conduction_edge_in_hse06_ev": {"mean": 0.48, "standard_deviation": 0.28, "sites": 6}, "above_valence_edge_by_site_in_hse06_ev": [4.54, 4.57, 4.64, 4.54, 5.26, 4.83], "notes_on_hse06": ["At 1 of the 6 sites it lies within the conduction band."]}, {"from_charge": "−2", "to_charge": "−1", "above_valence_edge_in_hse06_ev": {"mean": 2.85, "standard_deviation": 0.22, "sites": 6}, "below_conduction_edge_in_hse06_ev": {"mean": 2.36, "standard_deviation": 0.23, "sites": 6}, "above_valence_edge_by_site_in_hse06_ev": [2.79, 2.89, 2.87, 2.76, 3.22, 2.56]}], "u_by_charge_in_hse06_ev": {"+1": {"mean": 1.03, "standard_deviation": 0.29, "sites": 6}, "0": {"mean": 0.67, "standard_deviation": 0.2, "sites": 6}, "−1": {"mean": 0.55, "standard_deviation": 0.21, "sites": 6}}, "states_in_hse06": [{"charge": "+2", "sites_by_where_its_carriers_lie": {"on or beside the defect": 6}, "sites_where_it_is_the_lowest_of_the_charges_tried_somewhere_in_the_gap": 6, "sites_by_unpaired_electrons": {"2": 5, "0": 1}, "sites_by_element_with_most_spin": {"Os": 5}, "spin_on_the_added_Os_where_the_state_has_unpaired_electrons": {"mean": 1.3, "standard_deviation": 0.03, "sites": 5}, "bonds_of_the_added_Os": {"O": {"mean_number": 6.3, "mean_length_angstrom": 1.95}}, "formation_energy_in_r2scan_ev": {"mean": 6.58, "standard_deviation": 0.71, "sites": 6}}, {"charge": "+1", "sites_by_where_its_carriers_lie": {"on or beside the defect": 6}, "sites_where_it_is_the_lowest_of_the_charges_tried_somewhere_in_the_gap": 6, "sites_by_unpaired_electrons": {"3": 6}, "sites_by_element_with_most_spin": {"Os": 6}, "spin_on_the_added_Os_where_the_state_has_unpaired_electrons": {"mean": 2.04, "standard_deviation": 0.04, "sites": 6}, "bonds_of_the_added_Os": {"O": {"mean_number": 6.0, "mean_length_angstrom": 1.98}}, "formation_energy_in_r2scan_ev": {"mean": 7.57, "standard_deviation": 0.6, "sites": 6}}, {"charge": "0", "sites_by_where_its_carriers_lie": {"on or beside the defect": 6}, "sites_where_it_is_the_lowest_of_the_charges_tried_somewhere_in_the_gap": 6, "sites_by_unpaired_electrons": {"2": 6}, "sites_by_element_with_most_spin": {"Os": 6}, "spin_on_the_added_Os_where_the_state_has_unpaired_electrons": {"mean": 1.46, "standard_deviation": 0.04, "sites": 6}, "bonds_of_the_added_Os": {"O": {"mean_number": 6.0, "mean_length_angstrom": 2.03}}, "formation_energy_in_r2scan_ev": {"mean": 9.53, "standard_deviation": 0.37, "sites": 6}}, {"charge": "−1", "sites_by_where_its_carriers_lie": {"on or beside the defect": 6}, "sites_where_it_is_the_lowest_of_the_charges_tried_somewhere_in_the_gap": 6, "sites_by_unpaired_electrons": {"1": 6}, "sites_by_element_with_most_spin": {"Os": 6}, "spin_on_the_added_Os_where_the_state_has_unpaired_electrons": {"mean": 0.78, "standard_deviation": 0.02, "sites": 6}, "bonds_of_the_added_Os": {"O": {"mean_number": 6.0, "mean_length_angstrom": 2.08}}, "formation_energy_in_r2scan_ev": {"mean": 12.07, "standard_deviation": 0.42, "sites": 6}}, {"charge": "−2", "sites_by_where_its_carriers_lie": {"on or beside the defect": 6}, "sites_where_it_is_the_lowest_of_the_charges_tried_somewhere_in_the_gap": 6, "sites_by_unpaired_electrons": {"0": 6}, "bonds_of_the_added_Os": {"O": {"mean_number": 6.0, "mean_length_angstrom": 2.13}, "Zr": {"mean_number": 0.2, "mean_length_angstrom": 2.6}}, "formation_energy_in_r2scan_ev": {"mean": 15.06, "standard_deviation": 0.51, "sites": 6}}], "film": {"cells": 6, "atoms_in_a_cell": {"O": 72, "Zr": 36}, "atoms_of_all_its_cells_by_number_of_bonds_in_r2scan": {"O": {"2": 12, "3": 262, "4": 156, "5": 2}, "Zr": {"5": 6, "6": 79, "7": 109, "8": 21, "9": 1}}, "density_in_r2scan_rvv10_g_per_cm3": 5.51, "static_dielectric_constant_in_r2scan": 21.55, "electronic_dielectric_constant_in_r2scan": 4.72, "gap_in_hse06_ev": 5.21, "gap_in_r2scan_ev": 4.05, "cells_found_to_trap_one_hole_stably_with_nothing_added_in_hse06": "6 of 6", "level_of_that_hole_above_valence_edge_in_hse06_ev": {"mean": 0.97, "standard_deviation": 0.06, "sites": 6}, "cells_found_to_trap_one_electron_stably_with_nothing_added_in_hse06": "6 of 6", "level_of_that_electron_above_valence_edge_in_hse06_ev": {"mean": 4.61, "standard_deviation": 0.12, "sites": 6}}, "run_times": ["a batch of r²SCAN relaxations in our DFT code, 136 runs (108 atoms): 10 to 625 s each on 16 vCPUs (AMD EPYC).", "a batch of HSE06 relaxations in our DFT code, 44 runs (108 atoms): 42 to 748 s each on 16 vCPUs (AMD EPYC, Intel Xeon).", "a batch of HSE06 single points in our DFT code, 6 runs (108 atoms): 702 to 1,025 s each on 16 vCPUs (AMD EPYC)."]}